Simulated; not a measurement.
{"formula": "TlTiF4", "space_group": "C2/c", "property": "refractive index and optical absorption", "method": {"name": "r²SCAN+U by independent particles, moved to HSE06's gap, without excitons, local fields, phonons or spin–orbit coupling", "program": "dft", "known_error": "We have no test on magnets, and in our tests on 54 other crystals with direct gaps over 1.2 eV, it missed the refractive index measured below the gap by 3% on average."}, "notes": ["In a magnet one shift for all transitions is crude, and those within an ion's own shell, which colour many such crystals, are missing. If p, d or f levels of Tl form a band edge, spin–orbit coupling mixes them, which can brighten a weak or forbidden transition, though not one that parity forbids, and can shrink the spread between polarisations.", "Spin–orbit coupling, which is left out, narrows the band gap by an estimated 0.15 eV, and may move the onsets by as much.", "The onsets share the error of HSE06's gap. In our tests on 44 magnetic insulators of 3d metals, HSE06 missed the measured gap, mostly an edge of absorption, by 0.7 eV on average, and was usually too wide.", "Coordinates of k are in the reciprocal axes of the conventional cell.", "The remaining notes are on the crystal's structure and ground state.", "In our tests on five chlorides and bromides, the gap in r²SCAN with a U was up to 1.5 eV too narrow. We have tested no fluoride, whose gap may be several eV too narrow.", "With spin–orbit coupling a gap in r²SCAN+U is usually too narrow, so it needn't be nearer the real one than the gap without.", "r²SCAN+U can choose the wrong magnetic order, or give one to a crystal that really has none.", "A U can give moments to a compound with one d electron that really has none, as it does the metal SrVO₃, and VO₂, whose ions really pair."], "caution": "Some of these results are doubtful; see the notes after them.", "structure": {"cell": {"a": 13.408, "b": 5.304, "c": 5.552, "beta": 109.39}, "sites": [["Tl", "4e", 0, 0.2226, 0.25], ["Ti", "4c", 0.25, 0.25, 0], ["F", "8f", 0.1086, 0.367, 0.9207], ["F", "8f", 0.2082, 0.0545, 0.6669]], "relaxed_in": "r²SCAN+U (U = 1.4 eV on Ti)", "starting_structure": "a calculated one, made by putting other elements into a structure from the Materials Project or the Crystallography Open Database and relaxing it with the learned potential PET-OMat"}, "values": {"refractive_index_at_long_wavelengths": 1.72, "electronic_permittivity": 2.96, "refractive_index_at_589_nm": 1.75, "refractive_index_at_589_nm_by_polarisation": {"at 49° from c": 1.74, "along b": 1.74, "at 30° from a": 1.76}, "birefringence_at_long_wavelengths": 0.023, "birefringence_at_589_nm": 0.024, "abbe_number": 35, "onset_of_direct_absorption_at_1_per_μm_eV": 3.88, "onset_above_band_gap_eV": 0.69, "onset_of_direct_absorption_at_10_per_μm_eV": 6.02, "direct_absorption_at_589_nm_per_μm": 0, "efficiency_of_an_ideal_solar_cell_0.5_μm_thick_by_direct_absorption_percent": 0.4}, "ground_state": {"method": "r²SCAN+U", "program": "dft", "energy_above_hull_meV_per_atom": 0, "magnetic_order": "antiferromagnetic"}, "notes_on_the_results": {"notes": ["Every transition is moved up by 1.03 eV, which makes the least direct gap 3.24 eV, as in HSE06. The band gap in HSE06 is 3.19 eV, and without phonons nothing is absorbed between the two.", "The transition across r²SCAN+U's least direct gap, at a point near k = (0.3, 0.38, 0.37), is forbidden or nearly so: its Kane energy 2|p|²/m is under 0.01 eV. No transition at that point up to 3.0 eV higher has a mean Kane energy of 1 eV.", "Direct absorption that is under 1 per μm, but can still matter in a thick piece, begins at the least direct gap of 3.24 eV.", "Some polarisation reaches 1 per μm at 3.84 eV, but from 4.16 to 5.04 eV none does, and only at 5.91 eV do they all. The first polarisation lies at 8° from c and the last along b, 90° apart. In between, the strongest absorption falls back to 0.24 per μm, at 4.46 eV.", "Up to 10 eV, the mean ε₂, smoothed by 0.1 eV, has peaks of 0.20 at 4.0 eV, 0.23 at 5.2 eV, 3.2 at 6.7 eV and 5.4 at 8.9 eV.", "Sunlight (AM1.5G) offers 1.1 mA/cm² above the band gap of 3.19 eV, of which a film 500 nm thick on a mirror, with no reflection at its front, absorbs 0.2. With only the radiative loss of a perfect absorber with that gap, a film's efficiency would be 0.4%.", "A weaker band lies below the main absorption, and the onset at 1 per μm may be either's."]}, "run_times": {"this_property": ["HSE06 single point with band energies (12 atoms, 48 k-points, bands at 7 k-points, spin-polarised): 48 s on 16 vCPUs (Intel Xeon).", "r²SCAN+U single point with independent-particle optics (12 atoms, 200 k-points, 100-point k-mesh for the optics, 103 bands, k·p interpolation between the k-points, spin-polarised): 1.7 min on 16 vCPUs (Intel Xeon).", "r²SCAN+U single point with independent-particle optics (12 atoms, 200 k-points, 1 k-point for the optics, 29 empty bands, spin-polarised): 50 s on 16 vCPUs (Intel Xeon).", "Together these used 53 vCPU-minutes."]}}